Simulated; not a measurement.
{"formula": "InSb2Se", "space_group": "R3m", "property": "Mössbauer parameters", "of": {"nucleus": "121Sb"}, "method": {"name": "r²SCAN+rVV10", "program": "dft", "known_error": "In our tests its isomer shifts missed 16 measured ones by 0.5 mm/s on average, and its quadrupole couplings missed 83 measured ones of various elements, three of them Sb's, by 10% in the median."}, "notes": ["The parameters are for atoms at rest. Velocities are for the γ ray of 37.13 keV. The coupling is eQVzz, for the ground level's tabulated quadrupole moment Q of −543 mb (Stone, IAEA, INDC(NDS)-0833, 2021). A site's number counts its element's sites in the structure's order.", "The isomer shift is against InSb, from the density at the nucleus by a straight line that is fitted to the measured shifts of 16 sites. In our tests that line put InSb itself at +0.47 mm/s, and not at zero. How well it ranks similar crystals hasn't been tested.", "Spin–orbit coupling is left out, which can move the gradients at and beside In and Sb. In our tests it moved some heavy elements' by next to nothing, and Bi's in Bi₂Se₃ by over half."], "values": {"sites": {"Sb1": {"isomer_shift_mm_per_s": -1.44, "quadrupole_coupling_mm_per_s": 0.27, "Vzz_1e21_V_per_m2": -0.63, "asymmetry": 0, "Vzz_axis": "along c"}, "Sb2": {"isomer_shift_mm_per_s": -3.57, "quadrupole_coupling_mm_per_s": 2.43, "Vzz_1e21_V_per_m2": -5.55, "asymmetry": 0, "Vzz_axis": "along c"}}, "mean_isomer_shift_mm_per_s": -2.5}, "structure": {"cell": {"a": 4.101, "c": 23.565}, "sites": [["In", "3a", 0, 0, 0], ["Sb", "3a", 0, 0, 0.2374], ["Sb", "3a", 0, 0, 0.5008], ["Se", "3a", 0, 0, 0.7233]], "relaxed_in": "r²SCAN+rVV10", "starting_structure": "a calculated one from the Alexandria database"}, "ground_state": {"method": "r²SCAN+rVV10", "program": "dft", "energy_above_hull_meV_per_atom": 80, "magnetic_order": "none"}, "notes_on_the_results": {"notes": ["By Löwdin's projections, Sb1's valence shell holds 1.66 s and 3.22 p electrons, of which the p orbital along the axis of Vzz holds 1.08 electrons, and the two across it 1.07 each on average; Sb2's valence shell holds 1.83 s and 3.05 p electrons, of which the p orbital along the axis of Vzz holds 1.08 electrons, and the two across it 0.99 each on average. These counts move charge from anions to cations, so they compare only between sites with like neighbours, and to about 0.03 electron. In our tests an imbalance of under 0.2 electron followed the gradient poorly. In a few test crystals an s electron was worth about −19 mm/s of shift, and a p electron +1."]}, "run_times": {"this_property": ["r²SCAN+rVV10 single point with electric field gradients, 2 runs (4 atoms): 20 s (4,000 k-points) and 31 s (10,584 k-points) on 16 vCPUs (AMD EPYC).", "r²SCAN+rVV10 single point (4 atoms, 2,048 k-points): 41 s on 4 vCPUs (AMD EPYC).", "Together these used 16 vCPU-minutes."]}}